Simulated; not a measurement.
{"formula": "TaVW2", "space_group": "Fm-3m", "property": "optical response and colour of a metal", "method": {"name": "r²SCAN", "program": "dft", "known_error": "In our tests on 21 metals, its reflectance near 633 nm missed the measured one by 4 percentage points in the median, but by 19 to 28 in copper, TiN and AuAl₂, and in an earlier test by 38 in VN."}, "notes": ["The spectrum is that of independent particles, without local fields or spin–orbit coupling. The free electrons' damping isn't calculated, but taken as 0.1 eV. The transitions between bands are smeared by 0.1 eV, and their lifetimes, which would smooth peaks and dips, are left out.", "A reflectance is a flat surface's at normal incidence, and the colour is that of its mirror reflection in daylight. They and ε are means over polarisations. The film is free-standing and has that mean ε, and the sunlight is AM1.5G. The sphere is far smaller than the wavelength, and a value for a range is a mean over photon energy.", "The lowest plasmon is taken as the first energy at which ε₁ rises through zero with an ε₂ under 2, or under 5 if that zero is sharp. The strongest peak of energy loss can lie far higher. Over 8 eV ε₁ often grazes zero, so the plasmon can be many eV wide, and another zero could have counted. Its energy hasn't been tested against measurement."], "structure": {"cell": {"a": 6.304}, "sites": [["Ta", "4a", 0, 0, 0], ["V", "4b", 0.5, 0.5, 0.5], ["W", "8c", 0.25, 0.25, 0.25]], "relaxed_in": "r²SCAN", "starting_structure": "a calculated one from the Alexandria database"}, "values": {"unscreened_plasma_energy_of_free_electrons_eV": 7.61, "lowest_plasmon_eV": 15.43, "interband_onset_eV": null, "reflectance_percent": {"450 nm": 56, "550 nm": 56, "633 nm": 56, "650 nm": 56}, "permittivity_at_633_nm": {"ε1": 0.11, "ε2": 23}, "interband_ε2": {"0.5 eV": 41, "0.75 eV": 25, "1 eV": 19, "1.25 eV": 20, "1.5 eV": 24, "2 eV": 23, "3 eV": 19, "5 eV": 25}, "colour_CIELAB": {"L*": 79, "a*": 0, "b*": 0, "C*": 0}, "sunlight_absorbed_by_an_opaque_piece_percent": 35, "daylight_through_a_10_nm_film_percent": 18, "absorption_of_a_small_sphere_in_water_um2_per_um3": {"400 to 700 nm": 12, "700 to 1350 nm": 4.9}, "mean_interband_ε2_from_800_to_2500_nm": 24}, "ground_state": {"method": "r²SCAN", "program": "dft", "energy_above_hull_meV_per_atom": 93, "magnetic_order": "none"}, "notes_on_the_results": {"notes": ["The mean ε₁ first rises through zero at 1.95 eV, but with an ε₂ of 23 that is too damped to count as a plasmon. The lowest zero that is sharp, or has little loss, is the plasmon at 15.43 eV.", "Up to 8 eV, the mean ε₂ of the transitions between bands has local peaks of 24 at 1.6 eV and 25 at 5.1 eV. It is already over 1 at 0.3 eV, the lowest energy that is looked at, so no onset is given. A clear window, in which it stays under 1 just above the plasmon, is looked for only where the plasmon lies under 5 eV.", "Between 0.5 and 5 eV, a small sphere of it in water absorbs with its most prominent peak at 4.00 eV, where its cross-section for each volume is 27 μm² per μm³ and ε is 1.5 + 14i. The sphere's plasmon needs ε₁ near −3.5 and a small ε₂."]}, "run_times": {"this_property": ["r²SCAN single point with independent-particle optics (4 atoms, 1,024 k-points, 68 bands, k·p interpolation between the k-points): 34 s on 4 vCPUs (Intel Xeon)."]}}